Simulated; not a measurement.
{"formula": "ZrO2", "space_group": "Pbca", "property": "point defect", "of": {"defect": "Ho on Zr's site"}, "method": {"name": "r²SCAN supercell at one k-point, searched from several starting structures in PBEsol, relaxed in VASP, given its energies by single points in our DFT code, corrected for its size, and set against HSE06's band edges, with the 4f electrons of Ho held in the core, as many as Ho³⁺ has", "program": "VASP 6.6.1 for the supercells' structures, with our DFT code for their energies, our DFT code for the band edges and the permittivity, and pydefect 0.10.1 for the correction", "known_error": "This sort of defect wasn't checked systematically, but donors' levels deeper than 0.1 eV were 0.4 eV from measured ones on average, and anion vacancies' 0.6 eV; any level at which the 4f shell of Ho gains or loses an electron is missing, and so is any charge that needs one; formation energies were 0.5 eV off for Schottky and Frenkel pairs, nearly all in halides, and a like calculation of neutral oxygen vacancies was 0.8 eV off. All those tests but the oxygen vacancies' had VASP's energies for the supercells, and not our DFT code's. The cells weren't relaxed again in our DFT code, which would usually change the energies only slightly."}, "notes": ["Charges from +1 to −1 were calculated, in a supercell of 96 atoms whose images lie 10.5 Å apart. There, at one mean-value k-point, away from Γ, VASP relaxed nine defect structures with PBEsol, and then, with r²SCAN, the best at each charge that the defect held. A relaxation stops, often at its first step in the second functional, once it is predicted to gain under 4 meV more in the first or 8 meV in the second, and that gain is counted. One that runs out of steps may have up to 50 meV left. The size correction (after Kumagai and Oba) uses a static permittivity of 22 to 28 by axis.", "The 4f electrons of Ho are held in the core, so any band edge, level or trapping that they would bring is left out.", "This Ho has no valence electron left to give once the defect's charge is −1, so at +1 the further holes are on the host's atoms. Only the nearest neighbours are listed, so longer bonds may be left out. HSE06 often makes so wide a gap too narrow, by a few tenths of an eV or, in the widest, by over 2 eV, so levels may lie further from one edge or both than is given, and one just inside the true gap may be missed. The edges' error also passes into the formation energies of charged states, and of those with a shallow or localised carrier.", "The remaining notes are on the crystal's structure and ground state.", "The gap in r²SCAN is typically 20 to 30% too narrow, by our tests."], "structure": {"cell": {"a": 5.099, "b": 10.092, "c": 5.27}, "sites": [["Zr", "8c", 0.247, 0.1156, 0.0342], ["O", "8c", 0.0021, 0.0222, 0.7388], ["O", "8c", 0.1277, 0.7104, 0.3742]], "relaxed_in": "r²SCAN", "starting_structure": "a calculated one from the Materials Project"}, "values": {"host_band_gap_eV": 5.38, "stable_charges": null, "transition_levels": [{"charges": "+1/-1", "above_valence_band_eV": null, "below_conduction_band_eV": null}], "formation_energy_with_fermi_level_at_valence_band_top_eV": {"+1": null, "-1": 2.64}, "formation_energy_with_fermi_level_in_mid_gap_eV": -0.05, "growth_for_these_energies": {"favours_the_defect": "most", "chemical_potentials_from_elements_at_0_K_eV": {"Ho": -8.42, "Zr": -8.98}, "in_equilibrium_with": ["O₂ gas at 1000 K and 1 bar", "solid Ho₄Zr₃O₁₂ from the Materials Project"]}}, "ground_state": {"method": "r²SCAN", "program": "our DFT code", "energy_above_hull_meV_per_atom": 13, "magnetic_order": "none"}, "notes_on_the_results": {"notes": ["Aligned by the mean electrostatic potential, HSE06's valence-band top lies 0.73 eV below r²SCAN's, and its conduction-band bottom 0.37 eV above r²SCAN's, whose gap is 4.27 eV with the supercell's settings. Unless it is said below, a deep level stays put while those edges move, so its depth changes by that edge's shift.", "The formation energies and levels are from single points in our DFT code with r²SCAN, at the same k-point, on the structures that VASP relaxed: the perfect cell's and the defect's at charges of +1 and −1, and also as the trapped hole distorts it. The elements' energies are our DFT code's too, as the chemical potentials are. The structures, the spins, the orbitals that decide which states count and the relaxation that follows a capture are VASP's. So are r²SCAN's own gap and band edges above. Our DFT code holds the 4f electrons of Ho in the core too, with an f projector that was set by agreement with VASP.", "At a charge of −1, it has 7 O at 2.16 to 2.32 Å, where Zr had 7 O at 2.05 to 2.23 Å. At a charge of +1, it has 7 O at 2.16 to 2.30 Å, where Zr had 7 O at 2.05 to 2.23 Å, and lies 0.3 Å off the site, and one O atom has moved 0.9 Å off its site, and two O have formed a bond of 1.52 Å.", "The following capture's numbers are only for information, and aren't settled, since one of its two states is never stable. At a charge of 0 the defect can capture an electron from the conduction-band bottom, which frees 4.56 eV. The atoms then move, by 2.4 amu^½ Å in mass-weighted distance, and give 1.05 eV to phonons, so the emission peaks at 3.50 eV. Of that relaxation, 0.29 eV is the correction for the cell's size, mostly for the ions' polarisation beyond it. The motion and its forces are only those within the cell. By the forces that set off that motion, the phonons' mean energy is 51 meV, and so the Huang–Rhys factor is 20. That makes the band 0.55 eV wide at half its height in the cold, and 0.63 eV at 300 K. The two states' parabolas cross 2.9 eV up, which is the classical barrier to capture without light. Any error in HSE06's gap passes into these energies. This capture is at the level (0/−1), 0.82 eV above the valence-band top and 4.56 eV below the conduction-band bottom. That isn't among the levels above, since the state at a charge of 0 misses being stable by 0.02 eV where it comes nearest. In that state the hole traps itself. 70% of its orbital is on one O, with 7% on another O nearby. The first O's 2 bonds to Zr, of 2.00 to 2.14 Å, lengthen by 0.12 Å, and its bond to Ho, of 2.25 Å, lengthens by 0.09 Å. Stiff modes rule the phonons' mean energy, so the Huang–Rhys factor is a lower bound. This isn't the light of a transition within Ho's own d or f shells, which wasn't calculated. In our tests in GaN, this method's emission peaks were 0.15 to 0.9 eV too low.", "With the Fermi level at the valence-band top, the formation energy is 1.81 eV at a charge of 0. By these runs that charge is never stable.", "O₂ is taken as no richer than at 1000 K and 1 bar, and all else is at 0 K. With the Fermi level less than 2.74 eV below the conduction-band bottom its energy is below zero, so it would form until it had pushed the Fermi level back.", "With two or more holes, this defect may have a lower structure than the search found, since two O atoms can then bond, and not every pair was tried. So the values that this is likeliest to change aren't given, and the others are for the structures that were found.", "The remaining notes are on the crystal's structure and ground state.", "The crystal lies 13 meV per atom above another structure of this formula, a measured one (COD 2300296) in space group P2_1/c."]}, "run_times": {"this_property": ["Our DFT code, r²SCAN single point (24 atoms, 48 k-points): 15 s on 4 vCPUs (AMD EPYC).", "Our DFT code, HSE06 single point with band energies (24 atoms, 18 k-points, bands at 3 k-points): 66 s on 16 vCPUs (AMD EPYC).", "Our DFT code, r²SCAN single point with band energies (24 atoms, 64 k-points, bands at 4 k-points): 18 s on 4 vCPUs (AMD EPYC).", "Our DFT code, r²SCAN DFPT Γ-point phonons, permittivity and Born charges with their ground state (24 atoms, 48 k-points, further k-points of its own for the field's response): 71 s on 16 vCPUs (AMD EPYC).", "pydefect, finite-size charge corrections, 18 runs: 2 to 4 s each on 4 vCPUs (AMD EPYC), summing to 42 s.", "Our DFT code, r²SCAN single point, 3 runs (96 atoms, 1 k-point, charged cell): 26 to 70 s each on 16 vCPUs (Intel Xeon), summing to 2.2 min.", "Our DFT code, r²SCAN single point (96 atoms, 1 k-point): 53 s on 4 vCPUs (Intel Xeon).", "Our DFT code, r²SCAN single point with band energies (24 atoms, 64 k-points, bands at 14 k-points): 23 s on 4 vCPUs (Intel Xeon).", "Its runs, timed or not, include those on the perfect crystal, and any on an element, but not those behind its hull of competing phases."]}}